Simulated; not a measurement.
{"formula": "Ba4NiRhZn2", "space_group": "P-6m2", "property": "surface energy and work function", "of": {"face": "(0 0 0 1)", "terminations": ["Ba, with NiZn at 2.09 Å beneath it as cut", "Ba, with RhZn at 2.11 Å beneath it as cut"]}, "method": {"name": "r²SCAN+rVV10 on a slab", "program": "dft", "known_error": "In our r²SCAN tests, work functions were 0.2 eV too low on average and up to 0.7 (37 faces of 16 crystals), and five elements' mean surface energies within 21% of measurement; compounds' are untested."}, "notes": ["The surface stress is rough: in our test on one face of a metal, it went from 0.8 to 1.9 N/m with the mesh and the thickness.", "Layers, chains or molecules can stay where they began, with forces under the limit, so the outer atoms' moves are unsure.", "The cut breaks no bond between nearest neighbours.", "The slab's two sides differ, so its energy and stress are their means, and any pair of numbers is in the order of the terminations.", "The slab is bare and stoichiometric. A learned potential (PET-OMat) chose its cut, and r²SCAN+rVV10 relaxed it from the crystal's own positions, with its middle held. A reconstruction may have been missed, and no other thickness was tried."], "caution": "Some of these results are doubtful; see the notes after them.", "values": {"mean_surface_energy_J_per_m2": 0.28, "cleavage_energy_meV_per_A2": 35.2, "work_function_eV": [2.5, 2.57], "mean_tensile_surface_stress_averaged_over_directions_N_per_m": -0.1, "outer_atoms_move_out_from_slab_middle_A": [{"Ba": -0.03}, {"Ba": -0.02}]}, "structure": {"cell": {"a": 4.408, "c": 16.924}, "sites": [["Ba", "2g", 0, 0, 0.3755], ["Ba", "2h", "1/3", "2/3", 0.1238], ["Ni", "1e", "2/3", "1/3", 0], ["Rh", "1f", "2/3", "1/3", 0.5], ["Zn", "1a", 0, 0, 0], ["Zn", "1d", "1/3", "2/3", 0.5]], "relaxed_in": "r²SCAN+rVV10", "starting_structure": "a calculated one from the Open Quantum Materials Database", "slab": {"atoms": 8, "thickness_A": 16.9, "surface_cell": {"a": 4.41, "b": 4.41, "gamma": 120.0}}}, "ground_state": {"method": "r²SCAN+rVV10", "program": "dft", "energy_above_hull_meV_per_atom": 30, "magnetic_order": "none"}, "notes_on_the_results": {"notes": ["Those differ slightly, which adds to the error of any difference between the runs, and can by itself fail a check."]}, "run_times": {"this_property": ["The learned potential PET-OMat, first guess at the structure, which DFT may not use (8 atoms): 7 s on 4 vCPUs (Intel Xeon).", "The learned potential PET-OMat, screening and relaxations of candidate slabs (at most 112 atoms, 14 faces): 2.3 min on 16 vCPUs (Intel Xeon).", "r²SCAN+rVV10 relaxation in a fixed cell (8 atoms, 81 k-points, cell with vacuum, 4 steps): 56 s on 16 vCPUs (AMD EPYC).", "r²SCAN+rVV10 single point (8 atoms, 169 k-points, cell with vacuum): 47 s on 4 vCPUs (AMD EPYC).", "r²SCAN+rVV10 single point (8 atoms, 676 k-points): 24 s on 4 vCPUs (AMD EPYC).", "Together these used 57 vCPU-minutes."]}}